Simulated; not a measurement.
{"formula": "C12H9FOS2", "space_group": "P2_1", "property": "band gap", "method": {"name": "HSE06, without phonons or spin–orbit coupling, but for the values that name the coupling", "program": "dft", "known_error": ""}, "notes": ["Coordinates of k are in the reciprocal axes of the conventional cell."], "structure": {"cell": {"a": 5.196, "b": 13.505, "c": 7.649, "beta": 96.72}, "sites": [["C", "2a", 0.1073, 0, 0.2013], ["C", "2a", 0.0865, 0.1123, 0.9427], ["C", "2a", 0.0833, 0.6403, 0.9365], ["C", "2a", 0.0707, 0.573, 0.7913], ["C", "2a", 0.2446, 0.728, 0.9671], ["C", "2a", 0.2445, 0.3683, 0.2391], ["C", "2a", 0.3071, 0.7623, 0.6485], ["C", "2a", 0.3356, 0.3596, 0.4158], ["C", "2a", 0.3929, 0.7687, 0.8284], ["C", "2a", 0.3597, 0.0875, 0.6634], ["C", "2a", 0.3821, 0.3229, 0.1171], ["C", "2a", 0.4426, 0.8075, 0.5241], ["H", "2a", 0.1512, 0.9384, 0.2893], ["H", "2a", 0.0696, 0.41, 0.1988], ["H", "2a", 0.1282, 0.7244, 0.6036], ["H", "2a", 0.1964, 0.5765, 0.6885], ["H", "2a", 0.2948, 0.0105, 0.656], ["H", "2a", 0.3164, 0.3288, 0.9777], ["H", "2a", 0.3787, 0.8017, 0.3844], ["H", "2a", 0.381, 0.1137, 0.5311], ["H", "2a", 0.4546, 0.5941, 0.2545], ["O", "2a", 0.256, 0.7715, 0.1104], ["S", "2a", 0.1167, 0.1664, 0.7415], ["S", "2a", 0.2653, 0.0103, 1.0168], ["F", "2a", 0.2031, 0.4052, 0.5341]], "relaxed_in": "r²SCAN+rVV10", "starting_structure": "a measured one from the Crystallography Open Database"}, "values": {"band_gap_eV": 3.13, "gap_type": "indirect, but nearly direct", "valence_top_at": "Γ", "conduction_bottom_at": "zone-boundary point k = (0, 0, 0.5)", "least_direct_gap_eV": 3.15, "least_direct_gap_at": "zone-boundary point k = (0, 0, 0.5)", "band_gap_with_spin_orbit_eV": 3.13}, "ground_state": {"method": "r²SCAN+rVV10", "program": "dft", "energy_above_hull_meV_per_atom": 222, "band_gap_eV": 2.43, "magnetic_order": "none"}, "notes_on_the_results": {"notes": ["Spin–orbit coupling doesn't change the gap in r²SCAN on this structure, and so is taken not to change HSE06's.", "The remaining notes are on the crystal's structure and ground state.", "Its volume ends 7% smaller than in the measured structure from which it began. The calculation leaves out thermal and zero-point expansion."]}, "run_times": {"this_property": ["HSE06 single point with band energies (50 atoms, 24 k-points, bands at 4 k-points): 53 s on 32 vCPUs (Intel Xeon).", "r²SCAN single point, 2 runs (50 atoms): 8 s (24 k-points) and 19 s (80 k-points) on 16 vCPUs (AMD EPYC).", "r²SCAN single point with band energies, 2 runs (50 atoms, 24 k-points): 11 s (bands at 10 k-points) and 18 s (bands at 40 k-points) on 16 vCPUs (AMD EPYC).", "r²SCAN+SOC single point with band energies (50 atoms, 24 k-points, with a search for the band edges over many further k-points): 1.9 min on 16 vCPUs (AMD EPYC).", "Together these used 73 vCPU-minutes.", "Of these, the runs added for a study of the band edges with spin–orbit coupling (methods run: r²SCAN, r²SCAN+SOC) used 45 vCPU-minutes.", "A calculation may also rest on runs that weren't added for it."]}}